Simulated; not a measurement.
{"material": "amorphous ZrO₂", "defect": "interstitial Br", "method": "These results are calculated by density functional theory, in the hybrid HSE06 unless a key names another functional. The film is modelled by 6 periodic cells, with no surface, which were chosen from 12 for a low energy and a wide gap. First the learned potential PET-MAD-S 1.6 quenched them from the melt at about 70 K/ps, with springs to keep hot anions from pairing. r²SCAN then aged each by keeping whichever of over 100 local disturbances lowered it, and r²SCAN+rVV10 relaxed it to zero stress. Plain r²SCAN then relaxed its atoms once more. Each site is a random hollow of a cell. The film only relaxes about the defect, and isn't melted or annealed with it, so an impurity that was there during growth may be bonded otherwise. The search can move the defect by a bond or more, and to another place at each charge. Our plane-wave PAW DFT code relaxed each charge at fixed volume and spin, first in r²SCAN (500 eV) from distorted starts and from the neighbouring charges' structures, and then in HSE06 (450 eV) from the best of those, at Γ. Spin–orbit coupling and zero-point motion are left out. Charged cells have Kumagai and Oba's correction, and vertical levels that of Gake et al., both in our own code, with the film's dielectric constants from perturbation theory in r²SCAN, at Γ in one to three of its cells.", "known_error": "In our tests, mostly on vacancies, H and main-group guests in oxides and nitrides, a site's thermodynamic level in HSE06 moved by 0.05 eV in VASP at the same structures (root mean square), by 0.2 in a cell four times as large, and by 0.2 with 60% more starts, which moved a mean of six sites by 0.1. Most hardly moved, and a few by 1 eV or more. Those starts moved HSE06's vertical levels by 0.4 eV, and formation energies in both HSE06 and r²SCAN by 0.2, apart from two sites in Si₃N₄. Where we compared them, HSE06's gaps of such cells lay from about 1.5 eV under measured ones (SiO₂ and AlN) to about 1 over (Nb₂O₅), so whether a level near an edge is in a real film's gap isn't settled.", "check_against_measurements": "In HSE06, eleven vertical levels in amorphous oxides were 0.9 eV from measured absorption, photoemission and detrapping energies (root mean square), which misses our bar of 0.6, though an absorption also has the attraction that these leave out. The error in a change was 1.2 eV, against 2.1 for predicting none. HSE06's thermodynamic levels in two silicate glasses failed against redox potentials in melts: under 80% of pairs were in order, and changes were worse than predicting none. A melt compensates each charge and these cells don't, and the errors follow the defect's charge, by about 1 eV for each unit.", "definitions": "A level is the Fermi level at which two relaxed charges are equal in energy, whatever barrier lies between them. A vertical level keeps the atoms of its first charge, and has no attraction between electron and hole. Each method's edges are its own highest filled and lowest empty levels of the same cell with nothing added. They can be tail states, and they and the film's own traps can lie on the miscoordinated atoms that a fast quench leaves. U is the level at which a charge gains an electron less that at which it loses one. It is given only at sites where every carrier is on or beside the defect, so its mean needn't be the difference of the mean levels. A carrier counts as spread if under about half of it lies in a sphere of 15 atoms' volume. So small a cell can't hold a shallow, hydrogen-like state. A state with no unpaired electron is spin-restricted. Each method has its own state of each charge, which is the lowest that it found, except that one with a spread carrier has to be 0.7 eV lower to count, and one with a carrier trapped elsewhere 0.5 eV. Charges that weren't tried can be lower, as the film itself can trap further carriers. A bond is any contact within 0.45 Å of the covalent radii's sum that no third atom bridges at over 80°. Formation energies have the Fermi level at the method's own valence edge, and exchange atoms with solid Br₂. They leave out what the glass itself gained, where undoing the defect shows a gain. An atom's spin or share is that in its Voronoi cell.", "charges_tried": ["+1", "0", "−1"], "site": "6 of 6", "place_angstrom": [6.42, 6.37, 7.27], "the_host_cells_atoms_by_number_of_bonds_in_r2scan": {"O": {"2": 3, "3": 46, "4": 23}, "Zr": {"5": 1, "6": 15, "7": 19, "8": 1}}, "structure_before_relaxing_made_from_the_r2scan_host": {"lattice_angstrom": [[10.994, 0.081, 0.074], [0.081, 10.905, 0.126], [0.074, 0.126, 11.398]], "positions_angstrom": {"O1": [4.86, 6.27, 2.72], "O2": [1.33, 9.78, 9.16], "O3": [1.56, 4.63, 2.19], "O4": [8.63, 9.08, 5.44], "O5": [1.15, 8.59, 0.86], "O6": [3.17, 3.55, 7.18], "O7": [1.29, 1.63, 1.76], "O8": [3.25, 0.79, 4.55], "O9": [8.78, 1.88, 11.35], "O10": [1.94, 6.89, 8.3], "O11": [4.23, 0.2, 7.14], "O12": [4.74, 4.0, 4.58], "O13": [1.36, 8.25, 5.72], "O14": [10.68, 7.02, 3.38], "O15": [9.12, 9.49, 0.29], "O16": [6.85, 5.17, 5.95], "O17": [9.93, 2.84, 2.06], "O18": [4.96, 5.86, 8.53], "O19": [7.55, 9.6, 9.31], "O20": [2.74, 5.62, 5.71], "O21": [7.05, 10.8, 6.62], "O22": [7.15, 7.21, 10.56], "O23": [6.08, 8.7, 4.34], "O24": [2.41, 1.27, 8.63], "O25": [8.53, 10.79, 3.04], "O26": [8.61, 3.41, 7.22], "O27": [5.68, 0.13, 3.44], "O28": [7.58, 5.42, 1.07], "O29": [0.25, 1.06, 4.26], "O30": [7.29, 3.99, 10.38], "O31": [9.87, 10.48, 9.27], "O32": [3.7, 9.11, 5.3], "O33": [3.99, 8.4, 8.26], "O34": [10.1, 6.32, 1.08], "O35": [4.88, 6.81, 5.82], "O36": [9.74, 4.17, 11.08], "O37": [2.22, 6.03, 0.09], "O38": [5.79, 3.35, 7.77], "O39": [5.4, 1.76, 5.48], "O40": [8.26, 4.4, 3.23], "O41": [3.13, 10.69, 11.05], "O42": [10.56, 3.95, 4.82], "O43": [4.65, 7.76, 10.76], "O44": [3.84, 3.52, 2.21], "O45": [0.65, 4.57, 8.17], "O46": [1.56, 3.14, 10.99], "O47": [7.77, 1.54, 8.84], "O48": [0.28, 0.12, 0.01], "O49": [0.97, 2.34, 6.91], "O50": [8.19, 2.13, 5.07], "O51": [9.76, 0.25, 6.69], "O52": [10.43, 7.45, 10.1], "O53": [6.68, 10.76, 0.66], "O54": [9.17, 5.47, 8.89], "O55": [4.88, 5.27, 11.4], "O56": [10.93, 6.08, 6.26], "O57": [7.51, 7.74, 2.2], "O58": [3.2, 4.48, 9.71], "O59": [2.13, 3.36, 4.54], "O60": [9.99, 8.19, 7.39], "O61": [2.49, 6.91, 3.2], "O62": [8.65, 6.5, 4.8], "O63": [4.62, 2.54, 10.69], "O64": [10.85, 9.64, 4.29], "O65": [10.77, 2.22, 9.39], "O66": [2.59, 9.57, 2.97], "O67": [6.43, 2.47, 2.07], "O68": [5.2, 10.3, 9.78], "O69": [3.85, 0.82, 1.68], "O70": [1.78, 10.8, 6.7], "O71": [5.13, 8.7, 1.71], "O72": [6.96, 8.06, 7.41], "Zr73": [1.81, 3.17, 8.94], "Zr74": [4.86, 4.76, 6.45], "Zr75": [8.81, 6.31, 2.68], "Zr76": [0.59, 2.77, 3.28], "Zr77": [10.78, 2.15, 0.3], "Zr78": [8.27, 11.0, 10.63], "Zr79": [2.06, 10.68, 1.35], "Zr80": [8.59, 9.63, 7.56], "Zr81": [4.85, 0.69, 11.36], "Zr82": [5.99, 8.37, 9.26], "Zr83": [1.09, 4.3, 6.12], "Zr84": [8.92, 3.3, 9.26], "Zr85": [1.01, 6.73, 1.73], "Zr86": [5.31, 10.55, 5.5], "Zr87": [2.97, 1.64, 6.38], "Zr88": [1.74, 10.13, 4.79], "Zr89": [10.83, 6.56, 8.28], "Zr90": [9.38, 0.24, 4.6], "Zr91": [4.16, 8.17, 3.35], "Zr92": [8.58, 4.17, 5.24], "Zr93": [4.9, 2.08, 3.3], "Zr94": [6.91, 7.29, 5.61], "Zr95": [7.09, 1.93, 6.89], "Zr96": [8.93, 6.11, 10.81], "Zr97": [6.99, 9.75, 2.47], "Zr98": [0.28, 0.51, 7.99], "Zr99": [10.95, 9.33, 10.79], "Zr100": [10.35, 7.87, 5.25], "Zr101": [8.01, 3.36, 1.32], "Zr102": [3.33, 10.3, 8.94], "Zr103": [2.94, 4.11, 0.49], "Zr104": [3.01, 7.53, 6.56], "Zr105": [3.26, 4.99, 3.58], "Zr106": [5.44, 4.09, 9.67], "Zr107": [3.37, 6.56, 9.74], "Zr108": [5.81, 6.78, 0.9], "Br109": [6.42, 6.37, 7.27]}}, "gap_in_hse06_ev": 5.24, "gap_in_r2scan_ev": 4.07, "levels": [{"charges": "+1/0", "above_valence_edge_in_hse06_ev": 2.24, "below_conduction_edge_in_hse06_ev": 3.0, "above_valence_edge_in_r2scan_ev": 1.27}, {"charges": "0/−1", "above_valence_edge_in_hse06_ev": 1.1, "below_conduction_edge_in_hse06_ev": 4.14, "above_valence_edge_in_r2scan_ev": 0.39}, {"charges": "+1/−1", "above_valence_edge_in_hse06_ev": 1.67, "below_conduction_edge_in_hse06_ev": 3.57, "above_valence_edge_in_r2scan_ev": 0.83}], "vertical_levels": [{"from_charge": "+1", "to_charge": "0", "above_valence_edge_in_hse06_ev": 5.13, "below_conduction_edge_in_hse06_ev": 0.11}, {"from_charge": "0", "to_charge": "+1", "above_valence_edge_in_hse06_ev": -0.23, "below_conduction_edge_in_hse06_ev": 5.47, "notes_on_hse06": ["Here it lies within the valence band."]}, {"from_charge": "0", "to_charge": "−1", "above_valence_edge_in_hse06_ev": 2.66, "below_conduction_edge_in_hse06_ev": 2.58}], "u_by_charge_in_hse06_ev": {"0": -1.14}, "states_in_hse06": [{"charge": "+1", "unpaired_electrons": 0, "carriers": "on or beside the defect", "lowest_of_the_charges_tried_at_fermi_levels": "below 1.67 eV", "formation_energy_in_r2scan_ev": 1.02, "correction_included_in_hse06_ev": 0.29, "bonds_of_the_added_Br": "O at 1.90, O at 2.15 Å", "new_bonds_between_anions": ["O54–Br109 at 1.90 Å", "O72–Br109 at 2.15 Å"], "other_minima": [{"uncorrected_energy_over_this_in_hse06_ev": 0.31, "unpaired_electrons": 0}], "unpaired_electrons_tried_in_either_method": [0, 2], "starts": {"HSE06": 2, "r²SCAN": 24}, "largest_force_ev_per_angstrom": 0.017, "relaxed_positions_of_atoms_that_moved_over_0.15_angstrom": {"O4": [8.51, 8.73, 5.63], "O13": [1.45, 8.16, 5.63], "O16": [6.78, 5.12, 5.79], "O22": [7.16, 7.32, 10.75], "O25": [8.53, 10.67, 3.24], "O30": [7.31, 4.21, 10.19], "O45": [0.82, 4.7, 8.17], "O54": [9.41, 5.31, 8.91], "O60": [10.31, 8.41, 7.4], "O64": [10.78, 9.7, 4.56], "O72": [6.76, 7.95, 7.42], "Zr84": [8.85, 3.16, 9.31], "Zr89": [11.03, 6.72, 8.29], "Zr90": [9.5, 0.48, 4.59], "Br109": [8.07, 6.39, 8.11]}}, {"charge": "0", "unpaired_electrons": 1, "carriers": "on or beside the defect", "formation_energy_in_r2scan_ev": 2.29, "bonds_of_the_added_Br": "Zr at 2.74, Zr at 2.98, Zr at 3.22 Å", "atoms_with_most_spin": [{"atom": "O54", "spin": 0.55, "from_the_added_atom_angstrom": 2.3, "bonds": "Zr at 2.12, Zr at 2.16, Zr at 2.21 Å"}, {"atom": "Br109", "spin": 0.29}], "other_minima": [{"uncorrected_energy_over_this_in_hse06_ev": 0.12, "unpaired_electrons": 1}], "unpaired_electrons_tried_in_either_method": [1], "starts": {"HSE06": 2, "r²SCAN": 18}, "largest_force_ev_per_angstrom": 0.019, "relaxed_positions_of_atoms_that_moved_over_0.15_angstrom": {"O4": [8.54, 8.74, 5.65], "O8": [3.05, 0.94, 4.53], "O11": [4.34, 0.07, 7.19], "O13": [1.46, 8.18, 5.58], "O16": [6.76, 5.11, 5.78], "O17": [9.9, 2.68, 2.08], "O19": [7.64, 9.51, 9.22], "O21": [7.42, 10.96, 6.4], "O22": [7.15, 7.29, 10.69], "O25": [8.46, 10.65, 3.27], "O27": [5.61, 0.03, 3.56], "O30": [7.34, 4.24, 10.16], "O39": [5.35, 1.63, 5.56], "O45": [0.87, 4.68, 8.15], "O54": [9.58, 5.23, 9.03], "O59": [2.07, 3.5, 4.45], "O60": [10.35, 8.41, 7.4], "O63": [4.81, 2.49, 10.66], "O64": [10.76, 9.72, 4.55], "O72": [6.35, 8.68, 7.08], "Zr84": [8.88, 3.16, 9.33], "Zr86": [5.54, 10.36, 5.68], "Zr87": [3.13, 1.56, 6.42], "Zr89": [10.99, 6.68, 8.28], "Zr90": [9.36, 0.45, 4.68], "Zr101": [8.03, 3.34, 1.47], "Br109": [7.96, 6.53, 8.01]}}, {"charge": "−1", "unpaired_electrons": 0, "lowest_of_the_charges_tried_at_fermi_levels": "above 1.67 eV", "formation_energy_in_r2scan_ev": 2.68, "correction_included_in_hse06_ev": -0.14, "bonds_of_the_added_Br": "Zr at 2.67, Zr at 2.90, Zr at 3.13, Zr at 3.38, Zr at 3.39 Å", "other_minima": [{"uncorrected_energy_over_this_in_hse06_ev": 0.08, "unpaired_electrons": 0}], "unpaired_electrons_tried_in_either_method": [0], "starts": {"HSE06": 2, "r²SCAN": 11}, "largest_force_ev_per_angstrom": 0.043, "relaxed_positions_of_atoms_that_moved_over_0.15_angstrom": {"O4": [8.5, 8.83, 5.58], "O7": [1.39, 1.65, 1.63], "O8": [3.28, 0.64, 4.62], "O9": [8.83, 1.75, 11.12], "O12": [4.74, 3.99, 4.38], "O13": [1.38, 8.05, 5.71], "O16": [6.9, 4.18, 5.79], "O17": [9.93, 2.44, 2.18], "O18": [5.0, 6.05, 8.77], "O19": [7.6, 9.42, 9.15], "O20": [2.7, 5.62, 5.55], "O21": [7.34, 11.09, 6.38], "O25": [8.54, 10.63, 3.22], "O26": [8.84, 3.44, 7.33], "O27": [5.76, 0.2, 3.57], "O29": [0.44, 0.96, 4.17], "O30": [7.38, 4.29, 10.18], "O32": [3.71, 8.94, 5.3], "O35": [5.03, 6.53, 5.97], "O36": [9.59, 4.01, 11.45], "O39": [5.3, 1.84, 5.61], "O40": [8.59, 4.43, 3.28], "O42": [10.73, 3.8, 4.76], "O45": [0.95, 4.66, 8.01], "O50": [8.52, 2.23, 5.08], "O51": [9.89, 0.21, 6.63], "O52": [10.28, 7.47, 10.04], "O54": [9.76, 5.12, 9.25], "O56": [10.58, 5.84, 6.26], "O59": [2.24, 3.27, 4.47], "O60": [10.19, 8.29, 7.38], "O62": [8.39, 6.45, 4.79], "O64": [10.79, 9.62, 4.55], "O72": [6.23, 8.86, 7.0], "Zr74": [4.96, 4.47, 6.29], "Zr76": [0.74, 2.72, 3.22], "Zr78": [8.11, 10.94, 10.5], "Zr84": [8.93, 3.16, 9.38], "Zr86": [5.45, 10.51, 5.66], "Zr90": [9.49, 0.5, 4.59], "Zr92": [8.87, 4.38, 5.41], "Zr94": [6.79, 7.53, 5.59], "Zr95": [7.19, 2.19, 6.77], "Zr101": [8.14, 3.37, 1.63], "Br109": [7.76, 6.45, 7.84]}}]}